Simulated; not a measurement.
{"formula": "Y4GeS3", "space_group": "I4/mmm", "property": "surface energy and work function", "of": {"face": "(0 0 1)", "terminations": ["Y2GeS, with Y2S2 at 2.82 Å beneath it as cut", "Y2S2, with Y2GeS at 2.82 Å beneath it as cut"]}, "method": {"name": "r²SCAN on a slab", "program": "our DFT code", "known_error": "In our r²SCAN tests, work functions were 0.2 eV too low on average and up to 0.7 (37 faces of 16 crystals), and five elements' mean surface energies within 21% of measurement; compounds' are untested."}, "notes": ["The surface stress is rough: in our test on one face of a metal, it went from 0.8 to 1.9 N/m with the mesh and the thickness.", "The cut breaks 9.5 Y–S (2.82 to 2.83 Å) and 3.2 Y–Ge (2.80 Å) bonds per nm², for the two new faces together.", "The slab's two sides differ, so its energy and stress are their means, and any pair of numbers is in the order of the terminations.", "The slab is bare and stoichiometric. A learned potential (PET-OMat) chose its cut and starting positions, from which r²SCAN relaxed it, with its middle held. A reconstruction may have been missed, and no other thickness was tried."], "caution": "The crystal's structure or ground state is in some doubt; see the notes after the results.", "structure": {"cell": {"a": 5.625, "c": 11.271}, "sites": [["Y", "4c", 0, 0.5, 0], ["Y", "4e", 0, 0, 0.2488], ["Ge", "2a", 0, 0, 0], ["S", "2b", 0, 0, 0.5], ["S", "4d", 0, 0.5, 0.25]], "relaxed_in": "r²SCAN", "starting_structure": "a calculated one from the Alexandria database", "slab": {"atoms": 24, "thickness_A": 16.9, "surface_cell": {"a": 5.63, "b": 5.63, "gamma": 90.0}}}, "values": {"mean_surface_energy_J_per_m2": 0.77, "work_function_eV": [3.33, 2.18], "mean_tensile_surface_stress_averaged_over_directions_N_per_m": 1.5, "outer_atoms_move_out_from_slab_middle_A": [{"Y": -0.12, "Ge": 0.18, "S": -0.04}, {"Y": {"least": -0.24, "greatest": -0.11}, "S": 0.12}]}, "ground_state": {"method": "r²SCAN", "program": "our DFT code", "energy_above_hull_meV_per_atom": 0, "magnetic_order": "none"}, "repeats": [{"of": "a slab", "report": ["VASP repeated this slab, with its atoms where our DFT code left them. Its figures, with our DFT code's in brackets, are: surface energy 0.77 J/m² (0.77 J/m²); surface stress 1.5 N/m (1.5 N/m); work function 3.33 and 2.18 eV (3.33 and 2.18 eV).", "Its runs were for 2 slabs together."]}], "notes_on_the_results": {"notes": ["The remaining notes are on the crystal's structure and ground state.", "Learned potentials relaxed some other structures of this formula and put them higher, and DFT didn't calculate them, so one may still be lower."]}, "run_times": {"this_property": ["The learned potential PET-OMat, first guess at the structure, which DFT may not use (8 atoms): 11 s on 4 vCPUs (AMD EPYC).", "The learned potential PET-OMat, screening and relaxations of candidate slabs, 3 runs (at most 112 atoms): from 29 s (1 face) to 3.0 min (12 faces) on 16 vCPUs, summing to 4.0 min.", "Our DFT code, r²SCAN relaxation in a fixed cell, 4 runs (cell with vacuum): from 15 s (24 atoms, 49 k-points, 6 steps) to 83 s (24 atoms, 49 k-points, 5 steps) on 16 vCPUs, summing to 3.6 min.", "Our DFT code, r²SCAN single point, 6 runs: from 15 s (24 atoms, 100 k-points, cell with vacuum) to 71 s (32 atoms, 50 k-points, cell with vacuum) on 16 vCPUs, summing to 3.6 min.", "Our DFT code, r²SCAN single point, 2 runs (8 atoms): 33 s (1,200 k-points) and 35 s (1,300 k-points) on 4 vCPUs (AMD EPYC).", "Together these used 3.1 vCPU-hours.", "These runs were for 4 cuts of its faces together."]}}